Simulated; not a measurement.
{"formula": "AuSb", "space_group": "Fm-3m", "property": "Bader charges", "method": {"name": "r²SCAN, with Bader's analysis of the density", "program": "our DFT code", "known_error": "In our tests on over 100 crystals, our DFT code's and VASP's mean charges of an element differed by 0.01 e in the median, and by about 0.3 e at most, in perchlorates, where our DFT code's match a calculation with all the electrons."}, "notes": ["A Bader charge is not an oxidation state: in a salt it's usually smaller, and in an alloy it also counts how the atoms share the space.", "Our own script averages the atoms' charges, and gives any maximum of the density on a bond between two like atoms of a non-metal or metalloid to those atoms.", "Electrons between the atoms, as in an electride, count as an atom's unless the density has a maximum there.", "The values leave out spin–orbit coupling."], "structure": {"cell": {"a": 5.7}, "sites": [["Au", "4a", 0, 0, 0], ["Sb", "4b", 0.5, 0.5, 0.5]], "relaxed_in": "r²SCAN", "starting_structure": "a calculated one from the Alexandria database"}, "values": {"mean_charges_e": {"Au": -0.56, "Sb": 0.56}, "mean_basin_volumes_Å3": {"Au": 23.8, "Sb": 22.5}}, "ground_state": {"method": "r²SCAN", "program": "our DFT code", "energy_above_hull_meV_per_atom": 27, "magnetic_order": "none"}, "notes_on_the_results": {"notes": ["The remaining notes are on the crystal's structure and ground state.", "The crystal's relaxation began in space group Pnma with 8 atoms in the primitive cell, and ended within 0.03 Å of the higher symmetry of space group Fm-3m."]}, "run_times": {"this_property": ["Our DFT code, r²SCAN single point with Bader charges (2 atoms, 17×17×17 k-mesh): 8 s on 4 vCPUs (Intel Xeon)."]}}